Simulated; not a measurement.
{"formula": "K2NaGaO3", "space_group": "Cmme", "property": "refractive index and optical absorption", "method": {"name": "r²SCAN by independent particles, moved to HSE06's gap, without excitons, local fields, phonons or spin–orbit coupling", "program": "dft", "known_error": "In our tests on 54 crystals with direct gaps over 1.2 eV, it missed the refractive index measured below the gap by 3% on average, while Abbe numbers were about a quarter too high, and absorption near the edge was often only half the measured."}, "notes": ["The remaining notes are on the crystal's structure and ground state.", "The gap in r²SCAN is typically 20 to 30% too narrow, by our tests."], "values": {"refractive_index_at_long_wavelengths": 1.66, "electronic_permittivity": 2.75, "refractive_index_at_589_nm": 1.69, "refractive_index_at_589_nm_by_polarisation": {"along a": 1.69, "along b": 1.69, "along c": 1.67}, "birefringence_at_long_wavelengths": 0.017, "birefringence_at_589_nm": 0.019, "abbe_number": 33, "onset_of_direct_absorption_at_1_per_μm_eV": 4.44, "onset_above_band_gap_eV": 0.1, "onset_of_direct_absorption_at_10_per_μm_eV": 5.1, "direct_absorption_at_589_nm_per_μm": 0, "efficiency_of_an_ideal_solar_cell_0.5_μm_thick_by_direct_absorption_percent": 0.0}, "structure": {"cell": {"a": 6.112, "b": 10.986, "c": 6.635}, "sites": [["K", "4a", 0.25, 0, 0], ["K", "4g", 0, 0.25, 0.3442], ["Na", "4b", 0.25, 0, 0.5], ["Ga", "4g", 0, 0.25, 0.8333], ["O", "4e", 0.25, 0.25, 0], ["O", "8m", 0, 0.1081, 0.6885]], "relaxed_in": "r²SCAN", "starting_structure": "a calculated one, made by putting other elements into a structure from the Materials Project or the Crystallography Open Database and relaxing it with the learned potential PET-OMat"}, "ground_state": {"method": "r²SCAN", "program": "dft", "energy_above_hull_meV_per_atom": 0, "magnetic_order": "none"}, "notes_on_the_results": {"notes": ["Every transition is moved up by 0.98 eV, which makes the least direct gap 4.36 eV, as in HSE06. The band gap in HSE06 is 4.34 eV, and without phonons nothing is absorbed between the two.", "The transition across r²SCAN's least direct gap, at Γ, is allowed: its Kane energy 2|p|²/m is 1.09 eV, as a mean over polarisations (3.3 along a, 0.00 along b and 0.00 along c). Another strong transition lies only 0.08 eV higher, and isn't counted.", "Some polarisation reaches 1 per μm at 4.38 eV, and at 4.56 eV all of them do, a spread of 0.18 eV. By axis, it is first reached at 4.38 eV along a, 4.56 eV along b and 4.45 eV along c.", "Up to 11 eV, the mean ε₂, smoothed by 0.1 eV, has peaks of 2.5 at 7.9 eV, 2.8 at 8.5 eV and 2.3 at 9.9 eV.", "The onsets share the error of HSE06's gap. In our tests on crystals other than halides to which it gave 4 to 6 eV, HSE06 missed 14 measured band gaps by 0.4 eV on average, nearly always too narrow, and 28 edges of absorption by as much, either way."]}, "run_times": {"this_property": ["HSE06 single point with band energies (14 atoms, 3×3×3 k-mesh, bands at 7 k-points): 7 s on 16 vCPUs (AMD EPYC).", "r²SCAN single point with independent-particle optics (14 atoms, 72 k-points, 36-point k-mesh for the optics, 105 bands, k·p interpolation between the k-points): 24 s on 4 vCPUs (AMD EPYC).", "r²SCAN single point with independent-particle optics (14 atoms, 72 k-points, 1 k-point for the optics, 24 empty bands): 9 s on 4 vCPUs (AMD EPYC).", "Together these used 4.1 vCPU-minutes."]}}